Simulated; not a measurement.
{"formula": "Y6As3PSe2", "space_group": "C2/m", "property": "surface energy and work function", "of": {"face": "(1 0 0)", "termination": "Y2AsSe, with Y2AsP at 2.87 Å beneath it as cut"}, "method": {"name": "r²SCAN on a slab", "program": "dft", "known_error": "In our r²SCAN tests, work functions were 0.2 eV too low on average and up to 0.7 (37 faces of 16 crystals), and five elements' mean surface energies within 21% of measurement; compounds' are untested."}, "notes": ["The surface stress is rough: in our test on one face of a metal, it went from 0.8 to 1.9 N/m with the mesh and the thickness.", "The cut breaks 6.0 Y–As (2.91 Å) and 6.0 Y–Se (2.95 Å) bonds per nm², for the two new faces together.", "The slab is bare and stoichiometric. A learned potential (PET-OMat) chose its cut and starting positions, from which r²SCAN relaxed it. A reconstruction may have been missed, and no other thickness was tried."], "structure": {"cell": {"a": 17.81, "b": 4.082, "c": 8.183, "beta": 103.17}, "sites": [["Y", "4i", 0.1627, 0, 0.0904], ["Y", "4i", 0.1633, 0, 0.5743], ["Y", "4i", 0.4976, 0, 0.7421], ["As", "2a", 0, 0, 0], ["As", "4i", 0.3313, 0, 0.6663], ["P", "2c", 0, 0, 0.5], ["Se", "4i", 0.3325, 0, 0.1644]], "relaxed_in": "r²SCAN", "starting_structure": "a calculated one from the Alexandria database", "slab": {"atoms": 24, "thickness_A": 17.3, "surface_cell": {"a": 4.08, "b": 8.18, "gamma": 90.0}}}, "values": {"surface_energy_J_per_m2": 0.6, "work_function_eV": 2.99, "tensile_surface_stress_averaged_over_directions_N_per_m": 1.5, "outer_atoms_move_out_from_slab_middle_A": {"Y": -0.12, "Se": 0.1, "As": 0.09}}, "ground_state": {"method": "r²SCAN", "program": "dft", "energy_above_hull_meV_per_atom": 9, "magnetic_order": "none"}, "run_times": {"this_property": ["The learned potential PET-OMat, first guess at the structure, which DFT may not use (12 atoms): 13 s on 4 vCPUs (AMD EPYC).", "The learned potential PET-OMat, screening and relaxations of candidate slabs, 3 runs (at most 112 atoms): from 26 s (1 face) to 2.6 min (17 faces) on 16 vCPUs (Intel Xeon), summing to 3.8 min.", "r²SCAN relaxation in a fixed cell, 4 runs (cell with vacuum): from 37 s (24 atoms, 45 k-points, 5 steps) to 90 s (48 atoms, 20 k-points, 5 steps) on 16 vCPUs (Intel Xeon), summing to 4.5 min.", "r²SCAN single point, 8 runs: from 45 s (24 atoms, 98 k-points, cell with vacuum) to 2.1 min (24 atoms, 378 k-points) on 16 vCPUs (Intel Xeon), summing to 12 min.", "Together these used 5.3 vCPU-hours.", "These runs were for 4 cuts of its faces together."]}}